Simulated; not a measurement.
{"case": "Sb in place of Si at the interface of ZrSi₂(010) on Si(001)", "method": "The results below are calculated by density functional theory, and not measured. Each follows the name of its functional. The learned potential PET-MAD relaxed 180 starting structures. From its lowest, undistorted sites and displacements of the best, r²SCAN in our DFT code (PAW, 500 eV, Gaussian smearing of 0.1 eV) relaxed 21 to 0.02 eV/Å on a shifted 3×3 k-mesh, and gave the listed sites' values on 6×6. The slab has a dipole correction. Its two ends are held, at the distance that PET-MAD's relaxation or else the clean cell gave, unless r²SCAN's stress across it was over 0.3 GPa and so reset that. HSE06, also in our DFT code, ran on the whole cell at r²SCAN's structures. Its value is its difference from r²SCAN on 4×4, added to r²SCAN's. Taking that on 3×3 instead moves the energies and shifts that are given by up to 0.02 eV. For 1 of HSE06's sites our DFT code warned that a state with a gap or unpaired electrons might lie lower, which wasn't pursued. Band edges are the bulk crystal's in the same functional, placed in the cell by the potential at its atoms. For the lower density, only each region's lowest site, and any undistorted rival of a distorted one, were relaxed again by r²SCAN in a wider cell, with spin where they had it and values on 2×2. The meshes leave a change of under about 0.03 eV between the densities unresolved. A site has spin only where a moment is given. Nothing has spin–orbit coupling.", "check_against_measurements": "This method failed its check against measurements: r²SCAN missed 14 segregation and partition energies at silicides and germanides by 0.46 eV (root mean square), against 0.28 eV for guessing zero, though nearly all of those rest on one study each and about half weren't at equilibrium. Its shifts at the lowest site missed 22 measured changes in the effective barrier, mostly at unknown densities of dopant, by 0.26 eV, against 0.29 eV for guessing no change, and had the right sign for only 11 of the 15 that were 0.1 eV or more. No measurement tested the segregation energy from the semiconductor's interior, which site is lowest, the barriers themselves, or any value in HSE06 or at the lower density.", "numerical_checks": "In 24 cases at contacts, r²SCAN single points in VASP came within 0.08 eV of our DFT code's for one segregation energy each and any shift, and a finer k-mesh moved those by up to 0.04 eV. A longer search found no lower site for that energy but for a form of Se in Si that only a dense sheet can take. A slab thinner by a fifth moved four dopants' energies at one contact by up to 0.07 eV from the semiconductor's interior and 0.13 eV from the metal's.", "limits": "This is one ordered interface at 0 K, with one dopant atom in each cell. It has no steps, dislocations, vacancies, clusters or second phases, which can dominate a real sample, and nothing tests whether so much of the dopant would dissolve.", "interface": "Calculated figures here are r²SCAN's, unless another method is named. ZrSi₂ (C49, space group Cmcm, with a = 3.69, b = 14.86 and c = 3.67 Å before straining) is laid with its (010) face on Si(001), and its [1 0 0] direction along the semiconductor's [1 1 0]. The semiconductor has r²SCAN's own lattice, and the contact is strained to fit it, by +4.4% along that direction and +5.0% across it. That leaves it under a mean tension of 7.8 GPa, which a relaxed film lacks. That stress lowers a dopant's energy inside the contact by about 0.24 eV for each 5 Å³ that it adds, and does the opposite for one that shrinks the crystal. This orientation was picked because it fits a small cell, and needn't be the one in which a real film grows. The Si ends in a plane of 4 Si, with 2 bonds between those atoms. The next plane has 4 Zr, and the one over it 4 Si. The bonds from the semiconductor to the contact, up to 1.2 times the sum of the covalent radii, are 12 Si–Zr of 2.77 to 3.00 Å. The slab has 30 Å of the semiconductor under 15 Å of the contact. The contact's far face is held on the strained crystal's sites, and is bare. Hydrogen closes every bond of the semiconductor's far face. The learned potential PET-MAD searched over where each crystal ends and how the two lie, with single atoms of Zr and Si added or removed, and r²SCAN relaxed 10 of its lowest structures. The lowest of those was taken. Short anneals with that potential then found no lower arrangement of the same atoms. The search may have missed a lower structure, and kept only abrupt ones, so any mixing or further reaction of the two crystals is left out. The structure wasn't compared with a measured one.", "definitions": "The segregation energy is that of the cell with Sb on the lowest site found at the interface, less that with it on the lowest found in one side's interior, both in place of Si. It is negative where the dopant prefers the interface, which reaches from about 3.8 Å under the boundary to 4.7 Å over it. The boundary is the height at which Si, below, meets ZrSi₂. The energies in sites count from that lowest site at the interface. Every cell is neutral and has one dopant, so in an interior too the dopants form a sheet. Its carriers can pass to the other side, 1 to 2 nm away, so that reference isn't a bulk crystal's at a set Fermi level. The shift is the doped cell's barrier for electrons less the clean cell's, from the electrostatic potential at the deep atoms of each side, so that it includes any band bending in the first 1 to 2 nm. The barrier for holes changes by as much the other way. A barrier lies between the Fermi level and a band edge of bulk Si, and is negative where the Fermi level is in that band. Sb was also tried in place of Zr or as an interstitial, with DFT only where the potential put that near the lowest. Sites that replace different atoms are compared at the chemical potentials that the crystals Si and ZrSi₂ set.", "warnings": ["In r²SCAN the fit leaves ZrSi₂ under a mean tension of 7.8 GPa, which can move a misfitting dopant's energy there by tenths of an eV from a relaxed film's.", "Some of these results are doubtful; see the notes after them."], "dopant_density_in_1e14_per_cm2": 1.69, "segregation_energy_eV": {"from the interior of Si": {"r2SCAN": -0.63, "HSE06": -0.82}, "from the interior of ZrSi₂": {"r2SCAN": 0.42, "HSE06": 0.32}}, "electron_barrier_shift_eV": {"r2SCAN": -0.04, "HSE06": -0.04}, "lowest_site_at_the_interface": {"relaxed_in": "r2SCAN", "place": "the second atomic layer of ZrSi₂", "sort": "in place of Si", "height_over_the_boundary_A": 0.4, "neighbours": "4 Zr at 2.82 Å", "replaces_atom": 94, "moved_off_that_site_A": 0.8}, "partition_energy_eV": {"inside ZrSi₂ less inside Si": {"r2SCAN": -1.05, "HSE06": -1.14}}, "barriers_eV": {"r2SCAN": {"clean": {"for electrons": 0.24, "for holes": 0.54}, "doped": {"for electrons": 0.2, "for holes": 0.58}}, "HSE06": {"clean": {"for electrons": 0.38, "for holes": 0.77}, "doped": {"for electrons": 0.34, "for holes": 0.81}}}, "at_a_lower_density_in_r2SCAN": {"dopant_density_in_1e14_per_cm2": 0.42, "segregation_energy_eV": {"from the interior of Si": -0.68, "from the interior of ZrSi₂": 0.31}, "electron_barrier_shift_eV": 0.0, "neighbours_at_the_interface": "4 Zr at 2.83 Å"}, "sites": [{"relaxed_in": "r2SCAN", "place": "the interior of Si", "sort": "in place of Si", "height_over_the_boundary_A": -15.8, "neighbours": "4 Si at 2.57 Å", "replaces_atom": 44, "counts_as_the_interface": false, "energy_eV": {"r2SCAN": 0.63, "HSE06": 0.82}, "raises_the_upper_ends_levels_against_the_lowers_by_eV": {"r2SCAN": 0.3}}, {"relaxed_in": "r2SCAN", "place": "the seventh atomic layer of Si", "sort": "in place of Si", "height_over_the_boundary_A": -9.0, "neighbours": "4 Si at 2.56 Å", "replaces_atom": 49, "counts_as_the_interface": false, "energy_eV": {"r2SCAN": 0.6}, "raises_the_upper_ends_levels_against_the_lowers_by_eV": {"r2SCAN": 0.24}}, {"relaxed_in": "r2SCAN", "place": "the third atomic layer of Si", "sort": "in place of Si", "height_over_the_boundary_A": -3.6, "neighbours": "4 Si at 2.54 to 2.58 Å", "replaces_atom": 86, "counts_as_the_interface": true, "energy_eV": {"r2SCAN": 0.4, "HSE06": 0.51}, "electron_barrier_shift_eV": {"r2SCAN": -0.29, "HSE06": -0.42}}, {"relaxed_in": "r2SCAN", "place": "the second atomic layer of Si", "sort": "in place of Si", "height_over_the_boundary_A": -2.2, "neighbours": "4 Si at 2.56 to 2.61 Å and 1 Zr at 3.07 Å", "replaces_atom": 87, "counts_as_the_interface": true, "energy_eV": {"r2SCAN": 0.36}, "electron_barrier_shift_eV": {"r2SCAN": -0.26}}, {"relaxed_in": "r2SCAN", "place": "the first atomic layer of Si", "sort": "in place of Si", "height_over_the_boundary_A": -1.2, "neighbours": "3 Si at 2.56 to 2.57 Å and 2 Zr at 2.95 Å", "replaces_atom": 88, "counts_as_the_interface": true, "energy_eV": {"r2SCAN": 0.48}, "electron_barrier_shift_eV": {"r2SCAN": -0.15}}, {"relaxed_in": "r2SCAN", "place": "the second atomic layer of ZrSi₂", "sort": "in place of Si", "height_over_the_boundary_A": 0.4, "neighbours": "4 Zr at 2.82 Å", "replaces_atom": 94, "moved_off_that_site_A": 0.8, "counts_as_the_interface": true, "energy_eV": {"r2SCAN": 0.0, "HSE06": 0.0}, "electron_barrier_shift_eV": {"r2SCAN": -0.04, "HSE06": -0.04}}, {"relaxed_in": "r2SCAN", "place": "the third atomic layer of ZrSi₂", "sort": "in place of Si", "height_over_the_boundary_A": 3.0, "neighbours": "1 Si at 2.74 Å and 6 Zr at 2.86 to 2.95 Å", "replaces_atom": 96, "counts_as_the_interface": true, "energy_eV": {"r2SCAN": 0.23}, "electron_barrier_shift_eV": {"r2SCAN": -0.05}}, {"relaxed_in": "r2SCAN", "place": "the interior of ZrSi₂", "sort": "in place of Si", "height_over_the_boundary_A": 5.7, "neighbours": "4 Si at 2.84 to 2.85 Å and 4 Zr at 2.91 to 2.92 Å", "replaces_atom": 98, "counts_as_the_interface": false, "energy_eV": {"r2SCAN": -0.37}}, {"relaxed_in": "r2SCAN", "place": "the interior of ZrSi₂", "sort": "in place of Si", "height_over_the_boundary_A": 5.8, "neighbours": "4 Si at 2.85 Å and 4 Zr at 2.91 to 2.92 Å", "replaces_atom": 102, "counts_as_the_interface": false, "energy_eV": {"r2SCAN": -0.42, "HSE06": -0.32}}], "change_in_an_electrons_potential_energy": {"about": "In r²SCAN, with the dopant on that lowest site: the median over the other atoms in slices of 4 Å, against the deep atoms of Si.", "height_over_the_boundary_A": [-29, -26, -23, -19, -14, -10, -6, -2, 2, 6, 10, 14], "eV": [0.0, 0.0, 0.0, 0.0, 0.0, 0.0, 0.0, 0.0, 0.03, 0.04, 0.04, 0.04]}, "structures": {"about": "Cartesian positions in Å, both relaxed in r²SCAN. The doped one has the lowest site at the interface, and began from PET-MAD's relaxed structure. Atoms count from 1.", "cell": [[7.6993, 0.0, 0.0], [0.0, 7.6993, 0.0], [0.0, 0.0, 60.8054]], "boundary_z": 38.57, "held_atoms": [1, 2, 9, 10, 17, 18, 25, 26, 33, 34, 35, 36, 37, 38, 39, 40, 128, 129, 136, 137, 144, 145, 152, 153], "clean": ["Si 1.608 5.773 7.873", "Si 1.956 7.698 9.158", "Si 3.877 3.849 10.517", "Si 3.840 5.773 11.877", "Si 5.765 1.923 13.238", "Si 5.768 3.848 14.598", "Si 7.693 7.697 15.959", "Si 7.693 1.923 17.320", "Si 1.609 1.923 7.872", "Si 1.956 3.848 9.158", "Si 3.877 7.698 10.517", "Si 3.840 1.924 11.877", "Si 5.765 5.773 13.238", "Si 5.768 7.697 14.598", "Si 7.693 3.848 15.959", "Si 7.693 5.772 17.321", "Si 5.459 5.773 7.872", "Si 5.806 7.698 9.158", "Si 0.027 3.849 10.517", "Si 7.690 5.773 11.877", "Si 1.916 1.923 13.238", "Si 1.918 3.848 14.598", "Si 3.843 7.697 15.959", "Si 3.843 1.923 17.321", "Si 5.458 1.924 7.873", "Si 5.806 3.848 9.158", "Si 0.027 7.698 10.517", "Si 7.690 1.924 11.877", "Si 1.916 5.773 13.238", "Si 1.918 7.697 14.598", "Si 3.843 3.847 15.959", "Si 3.843 5.772 17.320", "H 0.135 5.773 7.671", "H 2.174 5.774 6.500", "H 2.177 1.924 6.500", "H 0.136 1.924 7.668", "H 6.028 5.773 6.500", "H 3.986 5.773 7.667", "H 3.985 1.924 7.669", "H 6.026 1.924 6.500", "Si 1.919 5.772 18.682", "Si 1.919 7.697 20.043", "Si 3.844 3.847 21.404", "Si 3.844 5.772 22.765", "Si 5.770 1.922 24.127", "Si 5.769 3.847 25.488", "Si 7.693 7.694 26.850", "Si 7.693 1.922 28.205", "Si 1.926 5.772 29.571", "Si 1.919 7.696 30.932", "Si 3.844 3.822 32.292", "Si 1.918 1.923 18.682", "Si 1.919 3.847 20.043", "Si 3.844 7.697 21.404", "Si 3.844 1.923 22.767", "Si 5.768 5.772 24.127", "Si 5.769 7.697 25.488", "Si 7.693 3.850 26.849", "Si 7.693 5.772 28.217", "Si 1.912 1.922 29.572", "Si 1.919 3.847 30.932", "Si 3.844 0.021 32.293", "Si 5.768 5.772 18.682", "Si 5.768 7.697 20.043", "Si 7.693 3.848 21.404", "Si 7.693 5.772 22.767", "Si 1.918 1.922 24.127", "Si 1.919 3.847 25.488", "Si 3.844 7.700 26.849", "Si 3.844 1.922 28.217", "Si 5.762 5.772 29.572", "Si 5.769 7.696 30.932", "Si 7.694 3.871 32.293", "Si 5.768 1.923 18.682", "Si 5.768 3.848 20.043", "Si 7.693 7.697 21.404", "Si 7.693 1.923 22.765", "Si 1.920 5.772 24.127", "Si 1.919 7.697 25.488", "Si 3.844 3.844 26.850", "Si 3.844 5.772 28.205", "Si 5.776 1.922 29.571", "Si 5.769 3.847 30.932", "Si 7.694 7.672 32.292", "Si 3.846 5.771 33.603", "Si 5.832 1.922 35.013", "Si 5.769 3.846 36.374", "Si 7.694 6.934 37.531", "Si 3.845 1.922 33.701", "Si 5.709 5.771 35.013", "Si 5.768 7.696 36.374", "Si 7.694 4.610 37.532", "Zr 1.920 3.845 39.361", "Si 7.693 1.921 39.808", "Zr 7.693 7.694 42.232", "Si 1.890 1.920 41.453", "Si 7.692 1.920 44.322", "Si 1.919 7.695 44.311", "Zr 1.919 7.695 39.361", "Zr 7.693 3.845 42.232", "Si 1.948 5.770 41.453", "Si 7.692 5.770 44.314", "Si 1.918 3.845 44.311", "Si 7.694 5.770 39.954", "Si 7.695 1.922 33.603", "Si 1.982 5.771 35.013", "Si 1.919 7.696 36.374", "Si 3.844 3.084 37.531", "Si 7.695 5.771 33.701", "Si 1.859 1.922 35.013", "Si 1.919 3.847 36.374", "Si 3.844 0.760 37.532", "Zr 5.769 7.695 39.361", "Si 3.844 5.770 39.808", "Zr 3.843 3.845 42.232", "Si 5.739 5.770 41.453", "Si 3.843 5.770 44.322", "Si 5.768 3.846 44.311", "Zr 5.769 3.845 39.361", "Zr 3.843 7.695 42.232", "Si 5.797 1.920 41.453", "Si 3.843 1.920 44.314", "Si 5.768 7.695 44.311", "Si 3.844 1.920 39.954", "Zr 5.767 1.920 46.422", "Si 3.842 7.695 47.153", "Zr 3.842 5.769 49.407", "Zr 5.765 7.694 53.574", "Si 3.841 5.769 54.305", "Si 5.767 7.694 48.698", "Si 3.841 7.695 51.519", "Si 5.766 5.769 51.524", "Zr 5.768 5.770 46.422", "Si 3.842 3.845 47.153", "Zr 3.842 1.920 49.408", "Zr 5.765 3.844 53.574", "Si 3.841 1.919 54.305", "Si 5.767 3.844 48.699", "Si 3.841 3.843 51.519", "Si 5.768 1.919 51.524", "Zr 1.918 1.920 46.422", "Si 7.692 7.694 47.153", "Zr 7.692 5.769 49.408", "Zr 1.916 7.694 53.574", "Si 7.690 5.769 54.305", "Si 1.917 7.694 48.699", "Si 7.690 7.693 51.519", "Si 1.918 5.769 51.524", "Zr 1.917 5.770 46.422", "Si 7.692 3.845 47.153", "Zr 7.692 1.920 49.407", "Zr 1.916 3.844 53.574", "Si 7.690 1.919 54.305", "Si 1.917 3.844 48.698", "Si 7.690 3.845 51.519", "Si 1.916 1.919 51.524"], "doped": ["Si 1.608 5.773 7.814", "Si 1.956 7.698 9.099", "Si 3.877 3.848 10.458", "Si 3.840 5.773 11.818", "Si 5.764 1.923 13.178", "Si 5.767 3.847 14.539", "Si 7.692 7.697 15.900", "Si 7.691 1.922 17.261", "Si 1.609 1.923 7.814", "Si 1.956 3.848 9.099", "Si 3.877 7.697 10.458", "Si 3.840 1.923 11.818", "Si 5.764 5.772 13.178", "Si 5.767 7.697 14.539", "Si 7.692 3.847 15.900", "Si 7.691 5.772 17.261", "Si 5.459 5.773 7.813", "Si 5.806 7.698 9.099", "Si 0.027 3.848 10.458", "Si 7.689 5.773 11.818", "Si 1.915 1.923 13.178", "Si 1.917 3.847 14.539", "Si 3.842 7.697 15.900", "Si 3.842 1.922 17.261", "Si 5.458 1.924 7.814", "Si 5.806 3.848 9.099", "Si 0.027 7.698 10.458", "Si 7.689 1.923 11.818", "Si 1.915 5.772 13.178", "Si 1.917 7.697 14.539", "Si 3.842 3.847 15.900", "Si 3.842 5.772 17.261", "H 0.135 5.773 7.612", "H 2.174 5.774 6.441", "H 2.177 1.924 6.441", "H 0.136 1.924 7.610", "H 6.028 5.773 6.441", "H 3.986 5.773 7.608", "H 3.985 1.924 7.610", "H 6.026 1.924 6.441", "Si 1.917 5.772 18.622", "Si 1.917 7.696 19.983", "Si 3.842 3.846 21.345", "Si 3.842 5.771 22.704", "Si 5.768 1.921 24.067", "Si 5.767 3.847 25.428", "Si 7.691 7.691 26.789", "Si 7.691 1.921 28.142", "Si 1.925 5.770 29.514", "Si 1.917 7.697 30.872", "Si 3.841 3.816 32.233", "Si 1.917 1.922 18.622", "Si 1.917 3.847 19.983", "Si 3.842 7.697 21.345", "Si 3.842 1.922 22.707", "Si 5.765 5.771 24.066", "Si 5.766 7.695 25.428", "Si 7.691 3.850 26.789", "Si 7.691 5.770 28.159", "Si 1.909 1.920 29.509", "Si 1.917 3.842 30.872", "Si 3.841 0.024 32.233", "Si 5.766 5.772 18.622", "Si 5.767 7.696 19.983", "Si 7.691 3.847 21.344", "Si 7.691 5.771 22.706", "Si 1.916 1.921 24.067", "Si 1.917 3.847 25.428", "Si 3.842 7.698 26.789", "Si 3.842 1.921 28.155", "Si 5.758 5.770 29.514", "Si 5.766 7.698 30.872", "Si 7.691 3.867 32.232", "Si 5.767 1.922 18.622", "Si 5.767 3.847 19.983", "Si 7.691 7.696 21.344", "Si 7.691 1.922 22.705", "Si 1.918 5.771 24.066", "Si 1.917 7.695 25.428", "Si 3.842 3.843 26.789", "Si 3.842 5.770 28.145", "Si 5.774 1.920 29.509", "Si 5.766 3.842 30.872", "Si 7.691 7.672 32.232", "Si 3.842 5.770 33.532", "Si 5.831 1.919 34.964", "Si 5.756 3.854 36.315", "Si 7.691 6.916 37.446", "Si 3.841 1.920 33.653", "Si 5.703 5.769 34.943", "Si 5.756 7.683 36.315", "Si 7.691 4.622 37.445", "Zr 1.962 3.907 39.340", "Sb 7.691 1.919 39.002", "Zr 7.690 7.677 42.236", "Si 1.848 1.919 41.402", "Si 7.690 1.919 44.323", "Si 1.915 7.699 44.311", "Zr 1.962 7.631 39.340", "Zr 7.690 3.861 42.237", "Si 1.946 5.769 41.495", "Si 7.690 5.769 44.312", "Si 1.915 3.839 44.311", "Si 7.691 5.769 39.994", "Si 7.691 1.920 33.546", "Si 1.981 5.769 34.943", "Si 1.926 7.683 36.315", "Si 3.841 3.092 37.500", "Si 7.691 5.770 33.637", "Si 1.852 1.919 34.964", "Si 1.926 3.854 36.315", "Si 3.841 0.748 37.500", "Zr 5.720 7.631 39.339", "Si 3.841 5.769 39.860", "Zr 3.841 3.844 42.229", "Si 5.736 5.769 41.495", "Si 3.840 5.769 44.326", "Si 5.766 3.839 44.311", "Zr 5.721 3.906 39.340", "Zr 3.840 7.694 42.229", "Si 5.833 1.919 41.401", "Si 3.841 1.919 44.318", "Si 5.766 7.699 44.310", "Si 3.841 1.919 40.001", "Zr 5.766 1.919 46.425", "Si 3.840 7.694 47.154", "Zr 3.840 5.769 49.409", "Zr 5.765 7.694 53.574", "Si 3.841 5.769 54.305", "Si 5.764 7.693 48.701", "Si 3.841 7.694 51.520", "Si 5.766 5.769 51.525", "Zr 5.767 5.769 46.423", "Si 3.840 3.844 47.154", "Zr 3.840 1.919 49.406", "Zr 5.765 3.844 53.574", "Si 3.841 1.919 54.305", "Si 5.764 3.845 48.701", "Si 3.841 3.844 51.520", "Si 5.765 1.919 51.524", "Zr 1.914 1.919 46.425", "Si 7.690 7.694 47.155", "Zr 7.690 5.769 49.407", "Zr 1.916 7.694 53.574", "Si 7.690 5.769 54.305", "Si 1.917 7.693 48.701", "Si 7.690 7.693 51.519", "Si 1.915 5.769 51.525", "Zr 1.914 5.769 46.423", "Si 7.690 3.843 47.155", "Zr 7.690 1.919 49.409", "Zr 1.916 3.844 53.574", "Si 7.690 1.919 54.305", "Si 1.917 3.845 48.701", "Si 7.690 3.845 51.520", "Si 1.916 1.919 51.525"]}, "notes_on_the_results": {"warnings": ["On some of the other sites r²SCAN's Fermi level reaches a band edge, which limits their shifts.", "In r²SCAN Sb lies lower inside ZrSi₂ than on any site that was found at the interface."]}, "run_times": ["r²SCAN relaxation in our DFT code, 23 runs (156 to 157 atoms): 150 to 317 s each on 16 vCPUs (AMD EPYC).", "search of the dopant's sites with the learned potential PET-MAD (156 atoms): 540 s on 16 vCPUs (AMD EPYC).", "r²SCAN single point in our DFT code, 24 runs (2 to 156 atoms): 3 to 466 s each on 16 vCPUs (AMD EPYC).", "HSE06 single point in our DFT code, 10 runs (156 atoms): 196 to 462 s each on 32 vCPUs (AMD EPYC).", "r²SCAN relaxation in our DFT code, 5 runs (624 atoms): 579 to 1,235 s each on 60 vCPUs (AMD EPYC, Intel Xeon).", "run in our DFT code that needed a larger machine, 4 runs (624 atoms): 731 to 1,267 s each on 60 vCPUs (AMD EPYC, Intel Xeon).", "r²SCAN single point in our DFT code, 4 runs (624 atoms): 408 to 675 s each on 32 vCPUs (AMD EPYC).", "run in our DFT code that needed a larger machine (624 atoms): 952 s on 32 vCPUs (AMD EPYC).", "r²SCAN single point in our DFT code (624 atoms): 537 s on 60 vCPUs (Intel Xeon).", "r²SCAN band edges of a bulk crystal in our DFT code, 2 runs (2 atoms): 5 s each on 16 vCPUs (AMD EPYC).", "HSE06 band edges of a bulk crystal in our DFT code (2 atoms): 7 s on 16 vCPUs (AMD EPYC)."]}